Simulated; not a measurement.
{"formula": "HfAuIn", "space_group": "F-43m", "property": "piezoelectric response", "method": {"name": "r²SCAN, from the Berry phases and stresses of strained cells, the Born charges and the vibrations at Γ, at 0 K", "program": "dft", "known_error": "In our tests of r²SCAN on three crystals like wurtzite, d₃₃ was 2 to 20% from the measured one, and a soft crystal's coefficients, or those whose electrons' and atoms' parts largely cancel, can be much further off."}, "notes": ["The coefficients are the independent ones of one domain, in Voigt's notation, with x along a and y in the plane of a and b. e is for a held strain, and d for a free crystal. Both change sign in the inverted crystal.", "The values leave out spin–orbit coupling.", "The remaining notes are on the crystal's structure and ground state.", "In an intermetallic compound, boride, carbide or silicide of a transition metal, the gap in r²SCAN can be too wide as well as too narrow."], "values": {"largest_longitudinal_e_C_per_m2": 0.24, "largest_longitudinal_d_pC_per_N": 1.7, "largest_shear_d_pC_per_N": 3.0, "size_of_hydrostatic_d_pC_per_N": 0.0, "largest_longitudinal_g_mV_m_per_N": 8.8, "largest_thickness_coupling_k2_percent": 0.1, "largest_shear_thickness_coupling_k2_percent": 0.3, "largest_clamped_film_e31f_C_per_m2": 0.21, "largest_harvesting_figure_GPa": 0.24, "e_C_per_m2": {"e14": 0.21}, "d_pC_per_N": {"d14": 3.0}, "elastic_constants_GPa": {"C11": 187, "C12": 95.1, "C44": 71.4}}, "structure": {"cell": {"a": 6.43}, "sites": [["Hf", "4a", 0, 0, 0], ["Au", "4c", 0.25, 0.25, 0.25], ["In", "4b", 0.5, 0.5, 0.5]], "relaxed_in": "r²SCAN", "starting_structure": "a calculated one from the Alexandria database"}, "ground_state": {"method": "r²SCAN", "program": "dft", "energy_above_hull_meV_per_atom": 0, "magnetic_order": "none"}, "notes_on_the_results": {"notes": ["The longitudinal e is largest in size along [111], at +0.24 C/m². Of that, 0.00 comes from the electrons with the atoms held, and +0.24 from the atoms' shifts, to which the vibration at 138 cm⁻¹ (62% Hf, 25% In and 13% Au, by kinetic energy) gives +0.54.", "A plate's most nearly longitudinal thickness vibration has a coupling k² of up to 0.1%, with the plate's normal along [111]. Along it, the static permittivity with the cell held is 21.9, and the stiffness against stretching is 221 GPa. A shear thickness vibration's k² is up to 0.3%, with the normal along [110]. Its motion is along (x, y, z) = (0.00, 0.00, 1.00), with an e of 0.21 C/m² in size and a stiffness at zero field of 71.4 GPa. The static permittivity along that normal is 21.9.", "In a film that its substrate holds in the plane, the transverse coefficient e₃₁,f, which is the charge on its faces for a stretch in the plane, is up to 0.21 C/m² in size, with the film's normal along (x, y, z) = (0.52, 0.52, 0.68). With that normal, e₃₁,f is −0.21 C/m² for a stretch along (x, y, z) = (0.71, −0.71, 0.00), against −0.17 for one across that. Of the −0.21, 0.00 comes from the electrons with the atoms held, and −0.21 from the atoms' shifts, to which the vibration at 138 cm⁻¹ (62% Hf, 25% In and 13% Au, by kinetic energy) gives −0.47. The harvesting figure e₃₁,f²/ε is up to 0.24 GPa, with the normal along (x, y, z) = (0.52, 0.52, 0.68), where the film's relative permittivity is 21.9.", "In size, the largest longitudinal d is 1.7 pC/N, along [111]. The largest voltage coefficient g of a plate with electrodes on its faces, which is d over the free crystal's permittivity, both along its normal, is 8.8 mV m/N, along [111]. The largest shear coefficient of any cut is 3.0 pC/N in size, with the field along [001], and the shear in the plane normal to the field. The crystal isn't polar, so an equal pressure on all sides gives no polarisation."]}, "run_times": {"this_property": ["r²SCAN DFPT Γ-point phonons, permittivity and Born charges with their ground state (3 atoms, 7×7×7 k-mesh, further k-points of its own for the field's response): 25 s on 4 vCPUs (AMD EPYC).", "r²SCAN single point with Berry-phase polarisation, 3 runs (3 atoms, 8×8×8 k-mesh): 6 to 9 s each on 4 vCPUs (AMD EPYC), summing to 24 s.", "Together these used 3.3 vCPU-minutes."]}}